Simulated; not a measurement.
{"formula": "PtSn", "space_group": "P6_3/mmc", "property": "relaxed structure and ground state", "method": {"name": "MS2", "program": "VASP 6.6.1", "in_general": "The crystal is relaxed with density functional theory in VASP, a plane-wave PAW code, using MS2, a meta-GGA functional, with spin. DFT starts from a learned potential's guess (PET-MAD or PET-OMat) where that lies near the starting structure, and from the starting structure too where the guess goes far. A few collinear magnetic orders are tried wherever a moment survives, and the relaxation keeps the starting symmetry unless such an order lowers it. All this is at 0 K, for perfectly ordered crystals, without zero-point energy, spin–orbit coupling, a Hubbard U or long-range dispersion forces. VASP gives the energies, forces and stresses, and our own optimiser moves the atoms and the cell, with the stress corrected for the finite cutoff. In our tests, runs on one structure settled in states up to 0.17 eV per atom apart, and volumes were up to 8% too small."}, "values": {"volume_Å3_per_atom": 19.91, "density_g_per_cm3": 13.09, "formation_energy_eV_per_atom": -0.614, "band_gap_eV": 0.0, "magnetic_order": "none"}, "structure": {"cell": {"a": 4.116, "c": 5.427}, "sites": [["Pt", "2a", 0, 0, 0], ["Sn", "2c", "1/3", "2/3", 0.25]], "relaxed_in": "MS2", "starting_structure": "a measured one from the Crystallography Open Database", "before_relaxation": {"space_group": "P6_3/mmc", "cell": {"a": 4.108, "c": 5.45}, "sites": [["Pt", "2a", 0, 0, 0], ["Sn", "2c", "1/3", "2/3", 0.25]]}}, "measured": ["Measured at an unlisted temperature: a = 4.108 Å and c = 5.450 Å (Durussel et al., Journal of Alloys and Compounds 215, 175, 1994; COD 1539840). The relaxed volume is the same."], "notes_on_the_results": {"notes": ["Relaxed PtSn: space group P6_3/mmc, 4 atoms in the primitive cell, 19.91 Å³ per atom, 13.09 g/cm³", "Neighbours: Pt has 2 Pt at 2.71 Å and 6 Sn at 2.74 Å. Sn has 6 Pt at 2.74 Å. The shortest Sn–Sn distance is 3.61 Å.", "Formation energy: −0.614 eV per atom, from fcc Pt (space group Fm-3m) and white Sn (space group I4_1/amd; MS2 puts this form 43 meV per atom lower than grey Sn).", "Magnetism: no moments. No lower state came from starting with parallel spins.", "Band gap (MS2): none, so it is a metal. The density of states at the Fermi level, averaged over about 0.1 eV, is 0.35 per eV per atom."]}, "run_times": {"this_calculation": ["VASP, MS2 single point, 3 runs (4 atoms, light settings): from 60 s (100 k-points, spin-polarised) to 2.9 min (384 k-points, spin-polarised) on 4 vCPUs (AMD EPYC), summing to 5.0 min.", "The learned potential PET-OMat, finite-difference Hessian to precondition DFT's relaxation, 2 runs (4 atoms): 14 to 36 s each on 4 vCPUs.", "VASP, MS2 relaxation (4 atoms, 294 k-points, 4 steps): 8.9 min on 4 vCPUs (Intel Xeon).", "VASP, MS2 relaxation (4 atoms, 1,690 k-points, 4 steps): 8.9 min on 16 vCPUs (AMD EPYC).", "VASP, MS2 single point with band energies (4 atoms, 800 k-points, bands at 146 k-points): 8.9 min on 4 vCPUs (AMD EPYC).", "Together these used 4.0 vCPU-hours."]}}